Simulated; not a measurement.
{"formula": "CuGa2Cl8", "space_group": "P2_1/c", "property": "Bader charges", "method": {"name": "r²SCAN+U+rVV10 (U = 3 eV on Cu), with Bader's analysis of the density", "program": "our DFT code", "known_error": "In our tests on over 100 crystals, our DFT code's and VASP's mean charges of an element differed by 0.01 e in the median, and by about 0.3 e at most, in perchlorates, where our DFT code's match a calculation with all the electrons."}, "notes": ["Sites are numbered by element in the order of the structure's list, and are given only where an element's atoms differ by 0.05 e or more.", "A Bader charge is not an oxidation state: in a salt it's usually smaller, and in an alloy it also counts how the atoms share the space.", "Our own script averages the atoms' charges, and gives any maximum of the density on a bond between two like atoms of a non-metal or metalloid to those atoms.", "The remaining notes are on the crystal's structure and ground state.", "In our tests on five chlorides and bromides, the gap in r²SCAN with a U was up to 1.5 eV too narrow.", "r²SCAN+U+rVV10 can choose the wrong magnetic order, or give one to a crystal that really has none."], "caution": "The crystal's structure or ground state is in some doubt; see the notes after the results.", "values": {"mean_charges_e": {"Cu": 1.03, "Ga": 1.64, "Cl": -0.54}, "charges_of_unlike_sites_e": {"Cl1": -0.51, "Cl2": -0.58, "Cl3": -0.52, "Cl4": -0.55}, "mean_basin_volumes_Å3": {"Cu": 10.9, "Ga": 11.1, "Cl": 30.7}}, "structure": {"cell": {"a": 6.352, "b": 7.347, "c": 11.996, "beta": 93.04}, "sites": [["Cu", "2a", 0, 0, 0], ["Ga", "4e", 0.1891, 0.2371, 0.6919], ["Cl", "4e", 0.1332, 0.7314, 0.3936], ["Cl", "4e", 0.1717, 0.2265, 0.3692], ["Cl", "4e", 0.3048, 0.0044, 0.1145], ["Cl", "4e", 0.3539, 0.006, 0.6369]], "relaxed_in": "r²SCAN+U+rVV10 (U = 3 eV on Cu)", "starting_structure": "a measured one from the Crystallography Open Database"}, "ground_state": {"method": "r²SCAN+U+rVV10", "program": "our DFT code", "energy_above_hull_meV_per_atom": 0, "magnetic_order": "ferromagnetic", "kind_of_order_is_decided_in_this_method": false}, "notes_on_the_results": {"notes": ["The remaining notes are on the crystal's structure and ground state.", "Its volume ends 6% smaller than in the measured structure from which it began. The calculation leaves out thermal and zero-point expansion.", "The magnetic order is undecided, since the lowest states are too close to rank with confidence."]}, "run_times": {"this_property": ["Our DFT code, r²SCAN+U+rVV10 single point with Bader charges (22 atoms, 72 k-points, spin-polarised): 68 s on 16 vCPUs (AMD EPYC)."]}}